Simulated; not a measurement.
{"formula": "SrTiO3", "space_group": "I4/mcm", "property": "phonon spectrum", "method": {"name": "harmonic phonons by finite displacements in r²SCAN", "program": "Our DFT code for the forces and phonopy 4.13 for the interpolation, with our own scripts for the force constants and sums", "known_error": "In our tests of r²SCAN, 11 of 136 crystals with a measured structure had an imaginary mode, and in 7 crystals whose lowest mode was at 20i to 73i cm⁻¹, VASP's lay within 9 cm⁻¹ of it."}, "notes": ["The force constants are from frozen waves at 4 distinct wavevectors, on a superlattice that is at least 11 Å across.", "The LO–TO splitting is from Born charges and ε∞ found by perturbation theory in our DFT code with r²SCAN.", "The zone's boundary is listed only where a wave doubles the cell.", "The dispersion's lines are in the reciprocal axes of the conventional cell, and run from Γ up to the wave that doubles the primitive cell. A point with * is interpolated, which is least sure for the lowest branches, and can make a real mode imaginary. At ζ = 0 the longitudinal modes have their shift for that direction.", "A negative frequency is an imaginary one.", "Wavevectors q are in the reciprocal axes of the conventional cell.", "The remaining notes are on the crystal's structure and ground state.", "The gap in r²SCAN is typically 20 to 30% too narrow, by our tests."], "caution": "Some of these results are doubtful; see the notes after them.", "structure": {"cell": {"a": 5.518, "c": 7.827}, "sites": [["Sr", "4b", 0, 0.5, 0.25], ["Ti", "4c", 0, 0, 0], ["O", "4a", 0, 0, 0.25], ["O", "8h", 0.2333, 0.7333, 0]], "relaxed_in": "r²SCAN", "starting_structure": "a calculated one from the Materials Project"}, "values": {"has_imaginary_modes": true, "most_imaginary_frequency_cm-1": -86, "most_imaginary_at": "Γ", "highest_frequency_cm-1": 836, "optical_frequencies_at_gamma_cm-1": [-86, -86, -86, 25, 25, 88, 139, 139, 142, 163, 163, 167, 256, 256, 261, 432, 433, 433, 444, 445, 445, 470, 474, 531, 531, 533, 835], "frequencies_at_zone_boundary_cm-1": {"q = (1/2, 1/2, 0)": [66, 76, 84, 94, 108, 112, 117, 118, 124, 170, 177, 183, 267, 274, 283, 299, 328, 331, 333, 335, 447, 474, 480, 482, 498, 498, 500, 548, 750, 800], "q = (0, 0, 1)": [79, 79, 90, 91, 109, 110, 110, 114, 114, 179, 180, 180, 270, 270, 281, 296, 323, 323, 340, 340, 448, 473, 478, 478, 500, 501, 501, 548, 750, 800], "q = (1/2, 0, 1/2)": [104, 104, 111, 111, 113, 113, 173, 173, 180, 180, 199, 199, 300, 300, 305, 305, 309, 309, 377, 377, 378, 378, 490, 490, 510, 510, 513, 513, 806, 806]}, "dispersion_cm-1": {"(ζ, 0, 0)": {"ζ = 0": [-86, -86, 0, 0, 0, 25, 25, 88, 139, 139, 142, 163, 163, 167, 256, 256, 261, 431, 432, 433, 444, 445, 445, 468, 470, 474, 531, 533, 767, 835], "ζ = 1/2*": [86, 90, 108, 117, 124, 127, 150, 170, 184, 185, 187, 225, 243, 243, 302, 310, 316, 322, 349, 388, 402, 415, 493, 498, 499, 515, 515, 524, 790, 817], "ζ = 1": [79, 79, 90, 91, 109, 110, 110, 114, 114, 179, 180, 180, 270, 270, 281, 296, 323, 323, 340, 340, 448, 473, 478, 478, 500, 501, 501, 548, 750, 800]}, "(ζ, ζ, 0)": {"ζ = 0": [-86, -86, 0, 0, 0, 25, 25, 88, 139, 139, 142, 163, 163, 167, 256, 256, 261, 431, 432, 433, 444, 445, 445, 468, 470, 474, 531, 533, 767, 835], "ζ = 1/4*": [-36, 65, 95, 114, 121, 127, 128, 131, 135, 165, 167, 170, 180, 224, 276, 285, 290, 314, 389, 389, 460, 469, 476, 476, 493, 496, 524, 524, 776, 827], "ζ = 1/2": [66, 76, 84, 94, 108, 112, 117, 118, 124, 170, 177, 183, 267, 274, 283, 299, 328, 331, 333, 335, 447, 474, 480, 482, 498, 498, 500, 548, 750, 800]}, "(0, 0, ζ)": {"ζ = 0": [-86, -86, 0, 0, 0, 25, 25, 88, 139, 139, 142, 163, 163, 167, 256, 256, 261, 432, 433, 433, 444, 445, 445, 469, 470, 474, 531, 531, 767, 835], "ζ = 1/2*": [-10, -10, 81, 107, 107, 127, 132, 132, 141, 157, 157, 167, 167, 219, 279, 285, 285, 302, 388, 388, 459, 465, 472, 472, 487, 494, 518, 518, 771, 819], "ζ = 1": [79, 79, 90, 91, 109, 110, 110, 114, 114, 179, 180, 180, 270, 270, 281, 296, 323, 323, 340, 340, 448, 473, 478, 478, 500, 501, 501, 548, 750, 800]}}, "density_of_states": {"bin_width_cm-1": 50, "percent_of_modes": [1, 5, 19, 11, 9, 8, 8, 7, 5, 9, 12, 0, 0, 0, 0, 4, 2], "percent_imaginary": 0.3}, "mean_frequency_cm-1": null, "zero_point_energy_meV_per_atom": null, "vibrational_entropy_J_per_K_mol_atoms": null, "isochoric_heat_capacity_J_per_K_mol_atoms": null}, "measured": ["The measured standard entropy is 21.83 J/(K·mol of atoms), from galvanic measurements, for the crystal whose published structure has space group Pm-3m (quoted by Guguschev et al., arXiv:1310.2117, 2013).", "The measured highest infrared-active phonon that isn't an LO mode is 546 cm⁻¹, at room temperature, by infrared reflectivity, on a bulk crystal, for the crystal whose published structure has space group Pm-3m (Xu et al., Nature Communications, 2024).", "A measured entropy includes any share of the spins and of the conduction electrons, and what expansion adds, which a value at a fixed volume leaves out.", "A measured frequency includes anharmonicity, which a harmonic one leaves out, and a mode that the measurement doesn't see can lie higher.", "Measured on SrTiO3 (cubic perovskite, Pm-3m): highest zone-centre phonon 546 cm⁻¹ (earlier experimental reports)."], "ground_state": {"method": "r²SCAN", "program": "our DFT code", "energy_above_hull_meV_per_atom": 0, "magnetic_order": "none"}, "notes_on_the_results": {"notes": ["There are imaginary modes at 1 of the 4 wavevectors that were calculated. The lowest calculated mode is 86i cm⁻¹ at Γ. It has 65% of its kinetic energy on O and 31% on Ti, and moves the atoms mostly perpendicular to c. O moves furthest. So the crystal would distort at 0 K, unless zero-point motion prevents it. Heat can make such a structure stable, which harmonic phonons can't show.", "The optical frequencies at Γ are without the shift of the longitudinal modes, which takes none above the highest.", "The sums over the modes don't count as values, since they need every mode to be real. With every imaginary mode, which is 0.3% of all, taken as a real one of the same size, the sums over the zone give a mean frequency of 318 cm⁻¹, a zero-point energy of 59.1 meV per atom, and at 298 K an entropy of 22.2 and a heat capacity of 20.0 J/(K·mol of atoms). The lowest gap in the spectrum runs from 548 to 750 cm⁻¹."]}, "run_times": {"this_property": ["Our DFT code, r²SCAN single point, 9 runs (10 atoms, 6×6×6 k-mesh): 11 to 34 s each on 4 vCPUs (AMD EPYC), summing to 4.2 min.", "Our DFT code, r²SCAN single point, 17 runs (20 atoms, 108 k-points): 13 to 21 s each on 16 vCPUs (AMD EPYC), summing to 4.5 min.", "Our DFT code, r²SCAN DFPT permittivity and Born charges with their ground state (10 atoms, 5×5×5 k-mesh, further k-points of its own for the field's response): 9 s on 16 vCPUs (AMD EPYC).", "phonopy, phonon spectrum and thermal properties from given force constants (10 atoms): 4 s on 4 vCPUs (AMD EPYC).", "phonopy, phonon density of states from given force constants (10 atoms): 3 s on 4 vCPUs (AMD EPYC).", "phonopy, phonon dispersion from given force constants (10 atoms): 2 s on 4 vCPUs (AMD EPYC).", "Together these used 92 vCPU-minutes."]}}